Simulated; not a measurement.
{"material": "amorphous SiO₂/largely crystalline HfO₂ with an oxide layer of 50% Sc and 50% Te", "family": "dipole layers between amorphous silica and largely crystalline hafnia", "design": {"dopant": "Sc", "codopant": "Te", "share": 50}, "added_cations_1e14_per_cm2": {"Sc": 3.63, "Te": 3.63}, "method": "Learned potentials made this structure. NEP89 quenched the two films, and PET-MAD relaxed them, and then, with every mass set to 25 u, melted the middle of the stack at 5000 K, held it at 3200 K for 4.5 ps, cooled it to 1400 K in 9 ps and then to 100 K, and relaxed it. r²SCAN at 500 eV (PAW, Γ point, dipole correction) then relaxed it for up to 12 steps, towards 0.12 eV/Å. Atoms tagged 0 stayed where the potentials put them, and those tagged 2 moved as one body. The undoped stacks' and crystalline oxides' values were calculated beforehand in the DFT code, with the same PAW files. A threshold shift is the vacuum step of a blank, which is the same stack with a layer of HfO₂, less this stack's.", "check_against_measurements": "This method missed its check: for six elements, differences between mean shifts were 0.32 V off, where 0.25 was allowed and predicting no change gives 0.44. That supports a large change's direction, and not its size. The other quantities are unchecked. Measured with Sc alone, in other stacks: −0.05 V for a whole film of its oxide, with fixed charge taken out (Adachi et al., ECS Transactions 11(4), 157, 2007). No measured shift was compared for Te.", "limits": "There is no silicon channel, gate metal or fixed charge, and the layer was put at the interface by hand. The potentials have no explicit long-range electrostatics. PET-MAD's energies favour large dipoles more than r²SCAN's do, so it probably exaggerates differences between layers. The slab's free faces can set its gap. The melt's height is fixed by an assumed volume for each oxide, which the added thickness mostly repeats.", "note": "This is one small glass. Its step scatters from glass to glass by 0.6 to 1.2 V, depending on the layer, so only the mean of many is a prediction. A state's shares are as the DFT code divides it among the atoms, and another division would give other shares.", "zero_of_the_shifts": "The blank only adds HfO₂ to HfO₂, which should shift nothing, yet its vacuum step lies 0.26 ± 0.05 V from that of the stack with no layer, for an unknown cause. So the zero of these shifts is unsure by about that much, and those from the blank were mostly more negative than the measured ones.", "threshold_shift_of_all_cells_V": {"mean": -0.511, "standard_error": 0.065, "cells": 126, "mean_from_the_stack_with_no_layer": -0.248}, "r2SCAN": {"vacuum_step_hafnia_less_silica_eV": -1.308, "slab_gap_eV": 3.769, "highest_filled_state_shares": {"O": 0.93, "Si": 0.01, "Hf": 0.05, "Sc": 0.01, "Te": 0.0}, "lowest_empty_state_shares": {"O": 0.39, "Si": 0.0, "Hf": 0.09, "Sc": 0.12, "Te": 0.4}, "threshold_shift_V": 0.032, "largest_force_left_eV_per_angstrom": 0.079, "dopants": {"Sc": {"effective_coordination_number": 5.44, "oxygen_bond_angstrom": 2.115, "share_of_its_oxygens_on_Si": 0.21, "share_of_its_oxygens_on_Hf": 0.79}, "Te": {"effective_coordination_number": 3.22, "oxygen_bond_angstrom": 1.917, "share_of_its_oxygens_on_Si": 0.27, "share_of_its_oxygens_on_Hf": 0.55}}, "Si_O_Si_bridges": 41, "oxygens_on_one_Si": 14, "O_O_bonds": 0}, "structure_from_the_learned_potentials": {"cell_angstrom": [10.5, 10.5, 30.0], "elements": "O O O O O O Si O Si Si Si O O O O O Si Si Si O O O O O O Si Si Si O O O Si O O O O Si O O O O Si O O O O Si Si O O Si Si O O Si O O O O O Si Si Si Si O O O Si O O O Si O O Hf O O Hf Hf Hf O O O Hf O O O O Hf O O O Hf O O Hf O O O O Hf O Hf O O Hf O O O O O O Hf Hf Hf O Hf Hf O O O Hf Hf O Hf O O O Hf O Hf O O O O O O O O Hf Hf O O Hf Sc O O O O O O Te Te O O O O Te O O Sc Sc Sc O O Te", "tags": "0100011001001011101011011001110111101000011011110111000011000001101010102222111211211221221221212221112212222111221111111222111212112121212222111111111111111111111111", "positions_angstrom": [[2.609, 7.785, 8.516], [9.711, 3.715, 13.582], [5.663, 5.964, 8.733], [4.306, 8.141, 6.567], [8.296, 1.01, 6.404], [8.028, 1.447, 12.089], [0.086, 0.61, 15.508], [8.242, 5.737, 7.728], [5.286, 4.387, 8.666], [0.386, 3.398, 14.68], [10.488, 8.053, 6.681], [6.395, 3.799, 7.657], [3.307, 3.397, 11.912], [2.153, 3.563, 5.947], [5.297, 3.84, 10.182], [1.463, 9.977, 9.396], [2.953, 4.538, 13.067], [8.825, 5.439, 6.241], [1.316, 8.35, 9.262], [3.838, 4.085, 8.004], [4.285, 1.487, 9.997], [2.238, 5.83, 12.346], [0.274, 1.742, 6.237], [7.856, 4.944, 12.204], [6.477, 10.472, 13.556], [6.728, 1.001, 6.734], [0.624, 3.317, 6.482], [4.681, 2.167, 16.854], [7.872, 6.513, 10.034], [9.964, 10.446, 10.878], [6.477, 1.127, 8.362], [5.447, 0.445, 9.449], [4.225, 4.979, 13.919], [6.232, 10.489, 10.805], [5.523, 2.094, 12.21], [6.797, 8.0, 7.752], [0.335, 3.697, 9.613], [1.538, 8.068, 6.164], [9.853, 0.628, 8.432], [2.889, 5.972, 6.492], [6.051, 10.086, 6.31], [1.131, 6.09, 11.213], [0.706, 2.154, 10.092], [4.785, 4.361, 5.588], [5.516, 7.433, 18.442], [1.326, 4.846, 10.182], [4.54, 2.718, 11.087], [0.321, 0.608, 9.693], [9.567, 6.902, 5.943], [9.328, 4.166, 10.062], [6.509, 0.806, 12.197], [8.732, 5.445, 10.934], [9.976, 4.324, 5.912], [4.895, 9.647, 8.632], [7.15, 6.618, 8.545], [6.222, 2.207, 5.75], [8.929, 4.644, 18.855], [1.327, 7.613, 10.69], [7.487, 4.775, 5.478], [0.604, 3.731, 8.036], [3.409, 4.463, 6.47], [5.507, 8.925, 7.314], [6.265, 3.812, 6.036], [8.339, 4.626, 13.742], [6.874, 9.064, 16.462], [0.049, 7.833, 8.333], [0.842, 1.857, 14.792], [2.859, 7.511, 6.932], [1.749, 4.073, 14.098], [9.984, 9.557, 6.332], [7.233, 3.806, 14.586], [9.77, 0.587, 6.825], [8.867, 3.655, 22.508], [1.874, 8.906, 22.514], [7.117, 10.32, 22.993], [3.617, 1.26, 24.522], [0.095, 4.829, 20.815], [3.505, 0.835, 19.088], [1.83, 3.448, 20.403], [5.369, 2.407, 24.096], [3.588, 10.053, 20.866], [7.128, 10.058, 20.831], [3.622, 8.951, 24.473], [0.137, 0.839, 19.083], [8.792, 10.072, 18.894], [1.87, 6.184, 22.705], [7.12, 6.51, 24.517], [1.773, 2.08, 18.936], [7.118, 5.07, 22.992], [1.869, 3.656, 22.51], [7.151, 7.514, 20.434], [5.372, 3.653, 22.509], [3.618, 10.319, 22.996], [5.379, 4.876, 18.994], [8.868, 8.904, 22.511], [7.999, 6.994, 16.281], [0.12, 6.51, 24.519], [5.367, 0.932, 22.707], [7.119, 1.261, 24.518], [7.558, 1.535, 17.034], [7.094, 0.362, 15.442], [4.483, 3.72, 16.496], [8.868, 2.407, 24.093], [3.62, 3.702, 24.467], [1.783, 7.425, 14.965], [1.871, 7.655, 24.097], [1.869, 0.934, 22.706], [0.118, 1.262, 24.52], [3.621, 6.508, 24.518], [3.608, 4.805, 20.863], [0.153, 7.599, 20.15], [9.39, 8.339, 15.627], [0.119, 10.321, 22.996], [3.619, 5.07, 22.991], [8.763, 8.717, 20.341], [0.108, 10.057, 20.838], [3.708, 5.943, 19.122], [10.45, 5.988, 19.005], [3.448, 7.562, 20.176], [5.467, 1.422, 15.647], [9.042, 2.167, 18.789], [5.37, 7.656, 24.093], [1.869, 2.407, 24.095], [0.118, 8.952, 24.471], [5.396, 3.422, 20.383], [3.682, 2.314, 20.519], [7.171, 4.74, 20.857], [8.869, 0.931, 22.705], [1.869, 8.827, 20.456], [5.367, 8.904, 22.508], [7.145, 0.833, 18.956], [5.345, 2.171, 18.457], [5.37, 6.182, 22.703], [0.116, 2.274, 20.745], [7.116, 8.953, 24.468], [8.6, 6.039, 14.558], [7.119, 3.704, 24.469], [5.878, 6.903, 15.765], [0.116, 3.703, 24.466], [0.119, 5.071, 22.992], [8.87, 7.656, 24.096], [8.87, 6.183, 22.705], [0.114, 0.585, 17.068], [8.912, 3.363, 20.462], [8.548, 3.404, 17.077], [5.378, 10.13, 18.812], [7.077, 2.231, 20.424], [9.042, 0.783, 14.885], [3.438, 1.19, 17.127], [9.14, 9.376, 13.032], [0.552, 6.605, 17.198], [5.058, 8.299, 16.817], [9.657, 0.659, 12.634], [1.868, 5.029, 18.926], [8.671, 7.146, 18.268], [3.388, 6.743, 17.183], [10.056, 6.112, 11.634], [10.465, 8.229, 14.112], [10.261, 3.862, 16.108], [0.798, 9.888, 14.625], [5.622, 4.774, 15.333], [5.452, 8.787, 20.377], [7.152, 5.933, 19.13], [1.89, 10.001, 18.885], [7.373, 5.137, 16.938], [1.954, 5.982, 16.125]]}, "structure_after_r2SCAN": {"cell_angstrom": [10.5, 10.5, 30.0], "elements": "O O O O O O Si O Si Si Si O O O O O Si Si Si O O O O O O Si Si Si O O O Si O O O O Si O O O O Si O O O O Si Si O O Si Si O O Si O O O O O Si Si Si Si O O O Si O O O Si O O Hf O O Hf Hf Hf O O O Hf O O O O Hf O O O Hf O O Hf O O O O Hf O Hf O O Hf O O O O O O Hf Hf Hf O Hf Hf O O O Hf Hf O Hf O O O Hf O Hf O O O O O O O O Hf Hf O O Hf Sc O O O O O O Te Te O O O O Te O O Sc Sc Sc O O Te", "tags": "0100011001001011101011011001110111101000011011110111000011000001101010102222111211211221221221212221112212222111221111111222111212112121212222111111111111111111111111", "positions_angstrom": [[2.609, 7.785, 8.516], [9.584, 3.475, 13.575], [5.663, 5.964, 8.733], [4.306, 8.141, 6.567], [8.296, 1.01, 6.404], [8.036, 1.367, 12.12], [0.031, 0.447, 15.541], [8.242, 5.737, 7.728], [5.286, 4.387, 8.666], [0.284, 3.2, 14.654], [10.488, 8.053, 6.681], [6.395, 3.799, 7.657], [3.295, 3.344, 11.899], [2.153, 3.563, 5.947], [5.298, 3.818, 10.177], [1.443, 9.952, 9.436], [2.856, 4.435, 13.068], [8.825, 5.439, 6.241], [1.311, 8.327, 9.277], [3.838, 4.085, 8.004], [4.284, 1.468, 9.986], [2.192, 5.766, 12.37], [0.274, 1.742, 6.237], [7.828, 4.846, 12.168], [6.487, 10.372, 13.53], [6.728, 1.001, 6.734], [0.624, 3.317, 6.482], [4.576, 1.771, 16.864], [7.866, 6.483, 10.038], [9.897, 10.413, 10.853], [6.477, 1.127, 8.362], [5.453, 0.437, 9.449], [4.056, 4.856, 14.025], [6.234, 10.46, 10.795], [5.527, 2.048, 12.201], [6.797, 8.0, 7.752], [0.324, 3.666, 9.609], [1.538, 8.068, 6.164], [9.853, 0.628, 8.432], [2.889, 5.972, 6.492], [6.051, 10.086, 6.31], [1.108, 6.043, 11.219], [0.69, 2.129, 10.103], [4.785, 4.361, 5.588], [5.38, 7.131, 18.476], [1.314, 4.811, 10.183], [4.546, 2.689, 11.082], [0.296, 0.585, 9.706], [9.567, 6.902, 5.943], [9.312, 4.127, 10.037], [6.508, 0.754, 12.199], [8.713, 5.389, 10.925], [9.976, 4.324, 5.912], [4.895, 9.647, 8.632], [7.15, 6.618, 8.545], [6.222, 2.207, 5.75], [8.805, 4.358, 18.873], [1.318, 7.564, 10.692], [7.487, 4.775, 5.478], [0.604, 3.731, 8.036], [3.409, 4.463, 6.47], [5.507, 8.925, 7.314], [6.265, 3.812, 6.036], [8.232, 4.424, 13.702], [6.787, 8.792, 16.539], [0.049, 7.833, 8.333], [0.808, 1.679, 14.82], [2.859, 7.511, 6.932], [1.596, 3.911, 13.998], [9.984, 9.557, 6.332], [7.055, 3.616, 14.449], [9.77, 0.587, 6.825], [8.724, 3.398, 22.538], [1.731, 8.649, 22.545], [6.974, 10.062, 23.024], [3.474, 1.003, 24.553], [-0.052, 4.575, 20.846], [3.348, 0.566, 19.129], [1.693, 3.196, 20.436], [5.226, 2.15, 24.126], [3.443, 9.792, 20.893], [6.991, 9.804, 20.839], [3.479, 8.694, 24.504], [-0.001, 0.575, 19.129], [8.666, 9.792, 18.911], [1.727, 5.927, 22.736], [6.977, 6.253, 24.548], [1.639, 1.82, 18.988], [6.976, 4.812, 23.022], [1.726, 3.399, 22.541], [7.033, 7.246, 20.451], [5.229, 3.396, 22.54], [3.475, 10.062, 23.027], [5.231, 4.577, 18.999], [8.726, 8.646, 22.542], [7.911, 6.716, 16.299], [-0.023, 6.253, 24.55], [5.224, 0.675, 22.738], [6.976, 1.004, 24.548], [7.468, 1.301, 17.0], [7.073, 0.05, 15.448], [4.47, 3.303, 16.415], [8.725, 2.15, 24.124], [3.477, 3.444, 24.498], [1.635, 7.186, 15.033], [1.728, 7.398, 24.128], [1.726, 0.676, 22.737], [-0.025, 1.004, 24.551], [3.478, 6.251, 24.549], [3.472, 4.552, 20.889], [0.016, 7.337, 20.164], [9.188, 8.166, 15.587], [-0.024, 10.063, 23.026], [3.476, 4.812, 23.022], [8.634, 8.463, 20.376], [-0.037, 9.794, 20.877], [3.576, 5.68, 19.141], [10.31, 5.724, 19.028], [3.304, 7.301, 20.187], [5.331, 0.85, 15.761], [8.868, 1.875, 18.848], [5.227, 7.399, 24.124], [1.726, 2.149, 24.126], [-0.025, 8.695, 24.502], [5.256, 3.151, 20.419], [3.553, 2.055, 20.549], [7.031, 4.48, 20.876], [8.726, 0.674, 22.736], [1.728, 8.553, 20.493], [5.224, 8.647, 22.539], [7.016, 0.571, 18.972], [5.224, 1.836, 18.474], [5.227, 5.924, 22.734], [-0.027, 2.017, 20.772], [6.973, 8.695, 24.498], [8.523, 5.787, 14.585], [6.976, 3.446, 24.5], [5.785, 6.658, 15.825], [-0.027, 3.446, 24.497], [-0.024, 4.814, 23.023], [8.727, 7.399, 24.127], [8.727, 5.926, 22.736], [-0.001, 0.443, 17.103], [8.763, 3.099, 20.497], [8.47, 3.13, 17.105], [5.24, 9.806, 18.814], [6.927, 1.961, 20.455], [9.006, 0.615, 14.886], [3.265, 0.901, 17.173], [9.156, 9.244, 12.99], [0.391, 6.313, 17.202], [4.986, 8.066, 16.873], [9.636, 0.535, 12.634], [1.731, 4.769, 18.957], [8.544, 6.851, 18.282], [3.228, 6.452, 17.214], [10.033, 6.05, 11.639], [10.375, 8.07, 14.156], [10.157, 3.642, 16.09], [0.731, 9.67, 14.742], [5.527, 4.531, 15.353], [5.319, 8.507, 20.41], [7.007, 5.654, 19.144], [1.731, 9.731, 18.928], [7.27, 4.843, 16.921], [1.817, 5.723, 16.146]]}, "run_times": ["melt and quench of 2 cells with the learned potential PET-MAD, 64 runs (166 atoms): 2,055 to 4,814 s each on 4 vCPUs (AMD EPYC, Intel Xeon).", "r²SCAN relaxation, 128 runs (166 atoms): 116 to 928 s each on 16 vCPUs (AMD EPYC, Intel Xeon).", "HSE06 single point, 4 runs (166 atoms): 445 to 542 s each on 16 vCPUs (AMD EPYC)."]}